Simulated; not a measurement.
{"formula": "Rb2O", "space_group": "Fm-3m", "property": "relaxed structure and ground state", "method": {"name": "PBEsol", "program": "VASP 6.6.1", "in_general": "The crystal is relaxed with density functional theory in VASP, a plane-wave PAW code, using PBEsol, a GGA functional, with spin. DFT starts from a learned potential's guess (PET-MAD or PET-OMat) where that lies near the starting structure, and from the starting structure too where the guess goes far. A few collinear magnetic orders are tried wherever a moment survives, and the relaxation keeps the starting symmetry unless such an order lowers it. All this is at 0 K, for perfectly ordered crystals, without zero-point energy, spin–orbit coupling, a Hubbard U or long-range dispersion forces. VASP gives the energies, forces and stresses, and our own optimiser moves the atoms and the cell, with the stress corrected for the finite cutoff."}, "structure": {"cell": {"a": 6.692}, "sites": [["Rb", "8c", 0.25, 0.25, 0.25], ["O", "4a", 0, 0, 0]], "relaxed_in": "PBEsol", "starting_structure": "a measured one from the Crystallography Open Database", "before_relaxation": {"space_group": "Fm-3m", "cell": {"a": 6.74}, "sites": [["Rb", "8c", 0.25, 0.25, 0.25], ["O", "4a", 0, 0, 0]]}}, "values": {"volume_Å3_per_atom": 24.97, "density_g_per_cm3": 4.14, "formation_energy_eV_per_atom": -0.969, "band_gap_eV": 1.48, "least_direct_gap_eV": 2.2, "magnetic_order": "none"}, "measured": ["Measured at an unlisted temperature: a = 6.740 Å (Wyckoff, Crystal Structures, volume 1, 1963; COD 9009067). The relaxed volume is 2.1% smaller."], "notes_on_the_results": {"notes": ["Relaxed Rb₂O: space group Fm-3m, 3 atoms in the primitive cell, 24.97 Å³ per atom, 4.14 g/cm³", "Neighbours: Rb has 4 O at 2.90 Å [RbO₄ tetrahedron]. O has 8 Rb at 2.90 Å [ORb₈ cube]. The shortest Rb–Rb distance is 3.35 Å.", "Formation energy: −0.969 eV per atom, from bcc Rb (space group Im-3m) and O₂ molecules.", "Magnetism: no moments survive from a start with parallel spins.", "Band gap (PBEsol): 1.48 eV, indirect, from X to Γ. The least direct gap is 2.20 eV, at Γ."]}, "run_times": {"this_calculation": ["VASP, PBEsol single point, 2 runs (3 atoms): 10 s (4×4×4 k-mesh, spin-polarised, light settings) and 13 s (7×7×7 k-mesh) on 16 vCPUs (AMD EPYC).", "The learned potential PET-OMat, finite-difference Hessian to precondition DFT's relaxation (3 atoms): 9 s on 4 vCPUs (Intel Xeon).", "VASP, PBEsol relaxation (3 atoms, 4×4×4 k-mesh, 3 steps): 26 s on 16 vCPUs (AMD EPYC).", "VASP, PBEsol single point with band energies (3 atoms, 5×5×5 k-mesh, bands at 65 k-points): 20 s on 16 vCPUs (AMD EPYC).", "Together these used 19 vCPU-minutes."]}}